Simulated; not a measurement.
{"material": "amorphous SiO₂/largely crystalline HfO₂ with an oxide layer of 50% Lu and 50% Mo", "family": "dipole layers between amorphous silica and largely crystalline hafnia", "design": {"dopant": "Lu", "codopant": "Mo", "share": 50}, "added_cations_1e14_per_cm2": {"Lu": 3.63, "Mo": 3.63}, "method": "Learned potentials made this structure. NEP89 quenched the two films, and PET-MAD relaxed them, and then, with every mass set to 25 u, melted the middle of the stack at 5000 K, held it at 3200 K for 4.5 ps, cooled it to 1400 K in 9 ps and then to 100 K, and relaxed it. r²SCAN at 500 eV (PAW, Γ point, dipole correction) then relaxed it for up to 12 steps, towards 0.12 eV/Å. Atoms tagged 0 stayed where the potentials put them, and those tagged 2 moved as one body. The undoped stacks' and crystalline oxides' values were calculated beforehand in the DFT code, with the same PAW files. A threshold shift is the vacuum step of a blank, which is the same stack with a layer of HfO₂, less this stack's.", "check_against_measurements": "This method missed its check: for six elements, differences between mean shifts were 0.32 V off, where 0.25 was allowed and predicting no change gives 0.44. That supports a large change's direction, and not its size. The other quantities are unchecked. No measured shift was compared for Lu. No measured shift was compared for Mo.", "limits": "There is no silicon channel, gate metal or fixed charge, and the layer was put at the interface by hand. The potentials have no explicit long-range electrostatics. PET-MAD's energies favour large dipoles more than r²SCAN's do, so it probably exaggerates differences between layers. The slab's free faces can set its gap. The melt's height is fixed by an assumed volume for each oxide, which the added thickness mostly repeats.", "note": "This is one small glass. Its step scatters from glass to glass by 0.6 to 1.2 V, depending on the layer, so only the mean of many is a prediction. A state's shares are as the DFT code divides it among the atoms, and another division would give other shares.", "zero_of_the_shifts": "The blank only adds HfO₂ to HfO₂, which should shift nothing, yet its vacuum step lies 0.26 ± 0.05 V from that of the stack with no layer, for an unknown cause. So the zero of these shifts is unsure by about that much, and those from the blank were mostly more negative than the measured ones. This layer's mean shift is negative from the blank and positive from the stack with no layer, so the calculation doesn't show which way it moves a threshold.", "threshold_shift_of_all_cells_V": {"mean": -0.122, "standard_error": 0.081, "cells": 127, "mean_from_the_stack_with_no_layer": 0.147}, "r2SCAN": {"vacuum_step_hafnia_less_silica_eV": -2.382, "slab_gap_eV": 1.807, "highest_filled_state_shares": {"O": 0.93, "Si": 0.02, "Hf": 0.0, "Mo": 0.0, "Lu": 0.05}, "lowest_empty_state_shares": {"O": 0.38, "Si": 0.0, "Hf": 0.02, "Mo": 0.57, "Lu": 0.03}, "threshold_shift_V": 0.797, "largest_force_left_eV_per_angstrom": 0.105, "dopants": {"Lu": {"effective_coordination_number": 5.36, "oxygen_bond_angstrom": 2.209, "share_of_its_oxygens_on_Si": 0.37, "share_of_its_oxygens_on_Hf": 0.37}, "Mo": {"effective_coordination_number": 4.06, "oxygen_bond_angstrom": 1.797, "share_of_its_oxygens_on_Si": 0.21, "share_of_its_oxygens_on_Hf": 0.42}}, "Si_O_Si_bridges": 44, "oxygens_on_one_Si": 9, "O_O_bonds": 0}, "structure_from_the_learned_potentials": {"cell_angstrom": [10.5, 10.5, 30.0], "elements": "O O Si O O O O Si O O O Si O O O Si O Si Si O O O O O O O Si O Si Si O O O Si O O Si O Si O Si O O O O Si O O Si O Si O O O O Si O O Si O O Si Si O O Si Si O Si Si O O O Hf O Hf O Hf Hf Hf Hf Hf O O O O O Hf O O O O O O O Hf O Hf O Hf O Hf O O Hf O Hf O Hf O O O Hf O O O O Hf O O O O O Hf O Hf Hf O O O Hf O Hf O O O O Hf O Hf O O O O O O O Mo Lu O O O O O O Mo O O Mo O Lu O Lu Mo Lu O O O O O", "tags": "01110110011110011111010011011001010100000110011000001100011110110000110111122212122222121112121122212221112212111122212212121121121111112222212111111111111111111111111111", "positions_angstrom": [[8.967, 6.445, 8.343], [8.0, 1.429, 12.904], [0.992, 5.958, 14.455], [5.022, 6.672, 9.928], [9.405, 0.626, 8.229], [7.555, 7.161, 13.104], [9.467, 4.939, 10.603], [9.169, 3.607, 6.474], [5.308, 5.463, 5.515], [6.248, 5.478, 12.027], [7.272, 9.471, 12.522], [6.908, 7.993, 11.874], [1.624, 9.364, 12.29], [7.286, 8.563, 8.106], [1.901, 3.538, 7.756], [9.533, 1.827, 13.278], [8.404, 0.303, 10.56], [2.064, 4.368, 9.149], [9.678, 10.395, 9.641], [2.709, 9.45, 9.781], [4.008, 9.13, 7.595], [3.66, 4.655, 9.137], [6.119, 5.39, 7.948], [0.86, 5.498, 9.016], [3.117, 0.86, 11.339], [8.326, 4.58, 13.048], [3.455, 10.267, 8.591], [5.857, 4.779, 14.388], [1.968, 10.251, 10.993], [6.698, 5.622, 6.396], [3.082, 10.198, 5.434], [0.56, 0.322, 10.365], [2.336, 0.606, 7.767], [7.38, 0.442, 11.796], [7.866, 4.524, 6.049], [10.106, 2.936, 12.266], [9.377, 0.523, 6.602], [7.292, 7.122, 6.04], [1.704, 3.716, 6.153], [3.676, 7.601, 5.3], [1.979, 0.696, 6.172], [3.819, 7.02, 17.322], [5.286, 7.836, 12.014], [3.804, 6.419, 7.48], [4.608, 0.813, 9.114], [3.285, 3.808, 11.69], [5.891, 0.835, 11.368], [8.884, 2.026, 6.15], [8.414, 7.812, 9.017], [9.402, 3.874, 8.059], [4.685, 5.792, 8.671], [0.396, 0.261, 6.024], [1.972, 3.71, 10.648], [3.167, 3.243, 13.172], [2.661, 4.949, 5.59], [9.754, 5.168, 8.964], [0.123, 4.007, 5.791], [0.294, 5.33, 13.118], [7.091, 5.514, 13.583], [3.624, 5.44, 11.812], [7.654, 7.69, 10.475], [7.172, 8.71, 6.472], [9.682, 4.516, 12.193], [4.493, 2.969, 10.919], [8.358, 9.813, 6.103], [4.127, 9.036, 5.979], [3.829, 6.07, 5.897], [2.122, 2.226, 5.596], [4.968, 6.281, 11.51], [4.529, 1.382, 10.682], [5.762, 9.239, 5.806], [9.675, 8.793, 9.315], [7.258, 1.78, 20.7], [7.304, 3.229, 19.254], [0.139, 3.251, 17.249], [3.837, 9.417, 23.165], [0.335, 5.536, 24.645], [2.084, 1.58, 24.269], [3.539, 8.399, 19.023], [7.332, 4.173, 23.175], [5.535, 5.909, 20.6], [2.085, 6.832, 24.273], [9.075, 5.583, 22.694], [7.337, 7.98, 24.7], [9.072, 0.332, 22.682], [0.334, 7.978, 24.696], [3.95, 9.672, 20.758], [0.334, 4.17, 23.171], [1.928, 9.705, 19.106], [3.743, 6.992, 20.565], [7.349, 9.693, 21.046], [5.587, 8.302, 22.885], [5.598, 4.469, 19.232], [2.084, 5.582, 22.69], [9.234, 7.201, 18.874], [0.286, 8.478, 19.517], [7.332, 2.728, 24.698], [7.334, 9.419, 23.166], [9.081, 3.056, 22.882], [9.04, 5.822, 20.566], [9.084, 8.302, 22.882], [0.333, 9.418, 23.167], [7.329, 0.286, 24.64], [0.29, 6.996, 20.917], [7.49, 8.526, 19.266], [9.122, 2.064, 19.074], [9.08, 1.582, 24.268], [5.583, 3.056, 22.884], [2.176, 0.644, 20.543], [5.586, 5.584, 22.692], [0.376, 1.685, 20.839], [6.616, 10.317, 16.073], [0.374, 3.122, 19.377], [3.936, 1.747, 20.666], [3.836, 0.283, 24.639], [2.086, 3.053, 22.879], [0.335, 2.726, 24.691], [9.079, 0.633, 20.599], [5.582, 0.333, 22.68], [3.835, 7.977, 24.696], [7.406, 4.449, 21.024], [2.085, 8.303, 22.881], [7.332, 6.986, 20.665], [5.586, 6.832, 24.278], [5.543, 7.685, 15.331], [3.788, 3.311, 19.105], [5.582, 1.578, 24.269], [9.18, 9.733, 19.137], [3.731, 4.486, 20.966], [0.326, 0.285, 24.638], [5.613, 0.581, 20.511], [5.591, 7.552, 18.946], [2.019, 5.864, 20.617], [2.086, 2.058, 19.028], [1.92, 4.595, 19.053], [0.312, 9.708, 21.102], [7.331, 5.536, 24.656], [9.083, 6.833, 24.278], [3.831, 2.725, 24.698], [3.835, 4.169, 23.172], [2.082, 0.33, 22.686], [0.243, 4.436, 20.985], [3.834, 5.535, 24.648], [0.204, 5.931, 15.959], [4.166, 9.811, 17.468], [7.685, 2.88, 17.109], [3.605, 3.984, 17.18], [0.762, 9.359, 14.024], [7.639, 8.407, 14.878], [1.814, 7.195, 18.846], [6.309, 10.158, 18.81], [1.752, 9.997, 15.218], [9.665, 8.959, 14.778], [2.401, 5.282, 14.962], [9.403, 2.512, 14.796], [5.649, 7.023, 16.941], [9.519, 0.573, 16.783], [7.406, 7.884, 17.18], [5.407, 0.547, 17.095], [1.252, 7.533, 14.124], [8.773, 5.937, 16.954], [8.873, 4.64, 18.888], [4.13, 3.803, 14.928], [9.293, 2.229, 16.593], [2.184, 5.568, 17.104], [10.466, 0.534, 13.378], [6.281, 5.443, 16.989], [5.479, 1.96, 18.619], [4.702, 1.733, 16.022], [7.916, 6.181, 15.105]]}, "structure_after_r2SCAN": {"cell_angstrom": [10.5, 10.5, 30.0], "elements": "O O Si O O O O Si O O O Si O O O Si O Si Si O O O O O O O Si O Si Si O O O Si O O Si O Si O Si O O O O Si O O Si O Si O O O O Si O O Si O O Si Si O O Si Si O Si Si O O O Hf O Hf O Hf Hf Hf Hf Hf O O O O O Hf O O O O O O O Hf O Hf O Hf O Hf O O Hf O Hf O Hf O O O Hf O O O O Hf O O O O O Hf O Hf Hf O O O Hf O Hf O O O O Hf O Hf O O O O O O O Mo Lu O O O O O O Mo O O Mo O Lu O Lu Mo Lu O O O O O", "tags": "01110110011110011111010011011001010100000110011000001100011110110000110111122212122222121112121122212221112212111122212212121121121111112222212111111111111111111111111111", "positions_angstrom": [[8.967, 6.445, 8.343], [8.01, 1.339, 12.907], [1.025, 5.879, 14.291], [4.972, 6.684, 9.93], [9.405, 0.626, 8.229], [7.612, 7.078, 12.978], [9.436, 4.915, 10.566], [9.169, 3.607, 6.474], [5.308, 5.463, 5.515], [6.255, 5.419, 11.926], [7.242, 9.408, 12.502], [6.883, 7.934, 11.823], [1.66, 9.314, 12.239], [7.286, 8.563, 8.106], [1.901, 3.538, 7.756], [9.564, 1.742, 13.173], [8.383, 0.263, 10.552], [2.063, 4.372, 9.132], [9.67, 10.388, 9.632], [2.705, 9.437, 9.764], [4.008, 9.13, 7.595], [3.661, 4.654, 9.139], [6.119, 5.39, 7.948], [0.86, 5.498, 9.016], [3.111, 0.849, 11.32], [8.319, 4.462, 12.962], [3.455, 10.267, 8.591], [5.873, 4.702, 14.274], [1.965, 10.242, 10.963], [6.698, 5.622, 6.396], [3.082, 10.198, 5.434], [0.547, 0.309, 10.369], [2.336, 0.606, 7.767], [7.362, 0.386, 11.786], [7.866, 4.524, 6.049], [10.084, 2.833, 12.114], [9.377, 0.523, 6.602], [7.292, 7.122, 6.04], [1.704, 3.716, 6.153], [3.676, 7.601, 5.3], [1.979, 0.696, 6.172], [3.835, 6.942, 17.12], [5.275, 7.762, 12.045], [3.804, 6.419, 7.48], [4.608, 0.813, 9.114], [3.267, 3.76, 11.639], [5.873, 0.802, 11.39], [8.884, 2.026, 6.15], [8.414, 7.812, 9.017], [9.402, 3.874, 8.059], [4.685, 5.792, 8.671], [0.396, 0.261, 6.024], [1.959, 3.677, 10.609], [3.105, 3.132, 13.087], [2.661, 4.949, 5.59], [9.754, 5.168, 8.964], [0.123, 4.007, 5.791], [0.299, 5.229, 12.997], [7.109, 5.436, 13.47], [3.617, 5.382, 11.822], [7.614, 7.668, 10.428], [7.172, 8.71, 6.472], [9.672, 4.418, 12.108], [4.504, 2.954, 10.886], [8.358, 9.813, 6.103], [4.127, 9.036, 5.979], [3.829, 6.07, 5.897], [2.122, 2.226, 5.596], [4.95, 6.228, 11.493], [4.53, 1.364, 10.674], [5.762, 9.239, 5.806], [9.676, 8.784, 9.33], [7.255, 1.73, 20.434], [7.299, 3.172, 18.992], [0.197, 3.16, 17.049], [3.833, 9.375, 22.905], [0.332, 5.494, 24.385], [2.08, 1.538, 24.008], [3.536, 8.333, 18.764], [7.329, 4.131, 22.915], [5.533, 5.87, 20.348], [2.082, 6.79, 24.013], [9.071, 5.541, 22.433], [7.333, 7.938, 24.44], [9.069, 0.29, 22.422], [0.331, 7.936, 24.436], [3.952, 9.617, 20.506], [0.331, 4.128, 22.91], [1.932, 9.638, 18.854], [3.733, 6.937, 20.316], [7.341, 9.646, 20.794], [5.584, 8.26, 22.624], [5.593, 4.386, 19.038], [2.08, 5.54, 22.43], [9.235, 7.136, 18.643], [0.287, 8.418, 19.263], [7.328, 2.686, 24.438], [7.33, 9.377, 22.905], [9.078, 3.014, 22.621], [9.041, 5.765, 20.318], [9.08, 8.26, 22.621], [0.33, 9.376, 22.906], [7.325, 0.244, 24.379], [0.293, 6.955, 20.678], [7.49, 8.467, 19.017], [9.13, 1.992, 18.818], [9.077, 1.54, 24.007], [5.579, 3.014, 22.624], [2.18, 0.578, 20.285], [5.582, 5.542, 22.431], [0.374, 1.624, 20.596], [6.632, 10.28, 15.828], [0.384, 3.058, 19.145], [3.942, 1.687, 20.437], [3.832, 0.241, 24.378], [2.082, 3.011, 22.618], [0.331, 2.684, 24.43], [9.074, 0.577, 20.337], [5.578, 0.291, 22.42], [3.831, 7.935, 24.435], [7.422, 4.4, 20.775], [2.081, 8.261, 22.621], [7.335, 6.931, 20.422], [5.582, 6.79, 24.018], [5.556, 7.598, 15.115], [3.788, 3.245, 18.883], [5.579, 1.536, 24.008], [9.18, 9.673, 18.896], [3.723, 4.44, 20.734], [0.323, 0.243, 24.378], [5.614, 0.523, 20.255], [5.59, 7.506, 18.73], [2.016, 5.815, 20.368], [2.093, 1.985, 18.794], [1.925, 4.517, 18.84], [0.319, 9.654, 20.843], [7.328, 5.494, 24.395], [9.08, 6.791, 24.017], [3.828, 2.683, 24.437], [3.831, 4.127, 22.912], [2.078, 0.288, 22.425], [0.24, 4.389, 20.745], [3.831, 5.493, 24.387], [0.234, 5.851, 15.787], [4.187, 9.71, 17.215], [7.675, 2.81, 16.886], [3.631, 3.922, 16.996], [0.792, 9.268, 13.942], [7.651, 8.383, 14.709], [1.804, 7.123, 18.596], [6.324, 10.104, 18.557], [1.764, 9.89, 15.16], [9.692, 8.832, 14.676], [2.429, 5.201, 14.787], [9.486, 2.504, 14.654], [5.664, 6.949, 16.725], [9.479, 0.494, 16.542], [7.404, 7.852, 16.966], [5.41, 0.467, 16.856], [1.312, 7.448, 13.988], [8.8, 5.866, 16.757], [8.897, 4.559, 18.658], [4.147, 3.7, 14.785], [9.31, 2.164, 16.423], [2.196, 5.504, 16.903], [10.489, 0.455, 13.324], [6.345, 5.389, 16.873], [5.463, 1.876, 18.371], [4.664, 1.632, 15.793], [7.92, 6.102, 14.952]]}, "run_times": ["melt and quench of 2 cells with the learned potential PET-MAD, 64 runs (170 atoms): 2,502 to 6,261 s each on 4 vCPUs (AMD EPYC, Intel Xeon).", "r²SCAN relaxation, 128 runs (170 atoms): 121 to 1,230 s each on 16 vCPUs (AMD EPYC, Intel Xeon).", "HSE06 single point, 4 runs (170 atoms): 420 to 879 s each on 16 vCPUs (AMD EPYC)."]}